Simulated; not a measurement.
{"formula": "GdCu2In", "space_group": "Fm-3m", "property": "Mössbauer parameters", "of": {"nucleus": "155Gd"}, "method": {"name": "r²SCAN", "program": "dft", "known_error": "In our tests its isomer shifts missed 17 measured ones by 0.02 mm/s on average, of a range of 0.7."}, "notes": ["The parameters are for atoms at rest. Velocities are for the γ ray of 86.5 keV. The coupling is eQVzz, for the ground level's tabulated quadrupole moment Q of +1270 mb (Stone, IAEA, INDC(NDS)-0833, 2021).", "The isomer shift is against a source in SmPd₃, from the density at the nucleus by a straight line that is fitted to the measured shifts of 17 sites. Thirteen of those sites are in closely related silicides, and none is in an oxide. In our tests on three metals, Vzz was 0.4 to 1.6 times the measured one.", "Spin–orbit coupling is left out, which can move the gradients at and beside Gd and In. In our tests it moved some heavy elements' by next to nothing, and Bi's in Bi₂Se₃ by over half.", "The gradients are those of the magnetic state, whose order, uneven filling of the orbitals or slight distortion can give a site a gradient or an asymmetry that the structure's symmetry forbids.", "The remaining notes are on the crystal's structure and ground state.", "r²SCAN can choose the wrong magnetic order in a metal."], "caution": "Some of these results are doubtful; see the notes after them.", "structure": {"cell": {"a": 6.635}, "sites": [["Gd", "4a", 0, 0, 0], ["Cu", "8c", 0.25, 0.25, 0.25], ["In", "4b", 0.5, 0.5, 0.5]], "relaxed_in": "r²SCAN", "starting_structure": "a measured one from the Crystallography Open Database"}, "values": {"sites": {"Gd": {"isomer_shift_mm_per_s": 0.42, "quadrupole_coupling_mm_per_s": -0.02}}}, "ground_state": {"method": "r²SCAN", "program": "dft", "energy_above_hull_meV_per_atom": 41, "magnetic_order": "antiferromagnetic"}, "notes_on_the_results": {"notes": ["At Gd, a coarser mesh of k-points changes the quadrupole coupling by 0.02 mm/s.", "So its gradient, in 10²¹ V/m², isn't given as a value: Vzz = −0.039 along ⟨100⟩ and η = 0.", "No hyperfine field is given, since in our tests at Eu and Gd its contact part was 3 to 8 times the whole measured field.", "The structure's symmetry would allow no gradient at Gd, but the magnetic order, or a distortion too slight to be shown, breaks that symmetry."]}, "run_times": {"this_property": ["r²SCAN single point with electric field gradients, 2 runs (16 atoms, spin-polarised): 41 s (392 k-points) and 72 s (800 k-points) on 16 vCPUs (AMD EPYC)."]}}